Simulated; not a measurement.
{"formula": "Mg2Sc3CrS8", "space_group": "R-3m", "property": "band gap", "method": {"name": "HSE06, without phonons or spin–orbit coupling", "program": "dft", "known_error": "In our tests on 44 magnetic insulators of 3d metals, HSE06 missed the measured gap, mostly an edge of absorption, by 0.7 eV on average, and was usually too wide."}, "notes": ["Whether the gap is direct is judged in the zone of the magnetic cell, which is twice as large as the crystal's primitive cell and folds its bands.", "HSE06 can open a false gap in a magnetic chalcogenide, pnictide or intermetallic compound of V, Cr, Fe, Co or Ni that is really a metal, or make a real gap far too wide: in one of our tests three times the measured one.", "Excitations within a partly filled d shell can absorb light far below this gap.", "The remaining notes are on the crystal's structure and ground state.", "r²SCAN can choose the wrong magnetic order, or give one to a crystal that really has none."], "values": {"band_gap_eV": 2.6, "gap_type": "indirect", "least_direct_gap_eV": 2.79}, "structure": {"cell": {"a": 7.471, "c": 18.196}, "sites": [["Mg", "6c", 0, 0, 0.3743], ["Sc", "9d", 0.5, 0, 0.5], ["Cr", "3a", 0, 0, 0], ["S", "6c", 0, 0, 0.242], ["S", "18h", 0.1523, 0.8477, 0.0817]], "relaxed_in": "r²SCAN", "starting_structure": "a calculated one from the Materials Project"}, "ground_state": {"method": "r²SCAN", "program": "dft", "energy_above_hull_meV_per_atom": 21, "band_gap_eV": 1.89, "magnetic_order": "antiferromagnetic"}, "run_times": {"this_property": ["HSE06 single point with band energies (28 atoms, 16 k-points, bands at 2 k-points, spin-polarised): 75 s on 16 vCPUs (AMD EPYC)."]}}